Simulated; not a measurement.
{"formula": "Sb2Te3", "space_group": "R-3m", "property": "the elastic constants, and the bulk, shear and Young's moduli", "method": {"name": "small strains, starting from the crystal as relaxed in PBE", "program": "our DFT code", "run_in": "PBE", "as_run": ["Our DFT code strained the relaxed crystal, in PBE."], "by_quantity": ["bulk modulus: PBE, Hill's mean"], "in_general": "The cell is strained slightly along each independent direction, its atoms are relaxed, and the elastic constants are read from the stresses, in the ground state's own method and magnetic order. The moduli are Hill's means for a dense polycrystal at 0 K. They say how a perfect crystal gives at first, and nothing of when it yields or breaks. Our DFT code, VASP or ABINIT gives the forces and stresses, and our own scripts fit the constants to them. Outside our DFT code they also relax the atoms, and they correct VASP's stress for its cutoff."}, "notes": ["Our DFT code strained the relaxed crystal, in PBE."], "caution": "Some of these results are doubtful; see the notes after them.", "structure": {"cell": {"a": 4.333, "c": 31.762}, "sites": [["Sb", "6c", 0, 0, 0.3961], ["Te", "3a", 0, 0, 0], ["Te", "6c", 0, 0, 0.217]], "relaxed_in": "PBE", "starting_structure": "a measured one from the Crystallography Open Database"}, "values": {"bulk_modulus_in_GPa": 16, "shear_modulus_in_GPa": 12, "Young's_modulus_in_GPa": 29}, "notes_on_the_results": {"notes": ["Elastic constants in GPa (atoms relaxed under strains of about 1%, x along a and y in the plane of a and b): C₁₁ = 61.6, C₁₂ = 14.8, C₁₃ = 8.3, C₃₃ = 10.8, C₄₄ = 9.0, C₁₄ = −4.7.", "A polycrystal, by Hill's mean: bulk modulus 16.3 GPa, shear modulus 12.2 GPa, Young's modulus 29.3 GPa, Poisson's ratio 0.20. The crystal is so anisotropic that the mean is only a rough guide, since Reuss's and Voigt's bounds put the bulk modulus between 10.7 and 21.9 GPa and the shear modulus between 9.3 and 15.1 GPa."]}, "run_times": {"this_calculation": ["Our DFT code, PBE relaxation in a fixed cell for the elastic constants, 5 runs (5 atoms, 16×16×16 k-mesh): from 16 s (3 steps) to 5.7 min (6 steps) on 16 vCPUs, summing to 13 min.", "Our DFT code, PBE single point for the elastic constants (5 atoms, 16×16×16 k-mesh): 21 s on 16 vCPUs (Intel Xeon).", "Together these used 3.4 vCPU-hours."]}}